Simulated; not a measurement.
{"step": "Ta(CH2)(CH3)* → Ta(CH3)* + CH2*", "face": "Al₃Ta(110)", "about": "Part of a network of reactions for the thermal atomic layer deposition of Al3Ta on itself. The slab was cut from the crystal at rev-vdW-DF2's lattice (a = 3.846, c = 8.550 Å), and is 8.1 Å thick, with its lowest 57% of atoms held and Al outermost. In rev-vdW-DF2 it had the lowest surface energy of 23 endings of 9 low-index faces that aren't polar, each in its smallest cell, at chemical potentials midway between those of the film's equilibria with its two neighbouring solids. In rev-vdW-DF2's tests of this slab with Cl, CO and an adatom, a finer k-mesh than the energies' moved an energy of adsorption by up to 0.01 eV (0.7%), a wider cell (where the site was the same) by 0.01 eV (0.6%), and more held layers by 0.04 eV (2.3%), where the percentages are of those energies' mean size.", "method": "Plane-wave PAW DFT in our DFT code. rev-vdW-DF2 made the structures and vibrations, from starts that learned potentials proposed, and r²SCAN+rVV10, optB88-vdW and RPBE are single points on those structures. optB88-vdW is close kin to rev-vdW-DF2, so their agreement shows little, and RPBE has no dispersion, so it binds large fragments too weakly. A star marks what is adsorbed. Each fragment is alone in its cell on a clean face, where a film that grows is crowded and rough. Energies are electronic, with no zero-point energy unless they say so. The slab is Al66Ta18, with its lowest 48 atoms held, in a cell of 1.40 nm² by 25 Å, with a dipole correction. Its k-mesh is 2×2 shifted for structures and 3×3 for energies, which are extrapolated from a Gaussian smearing of 0.2 eV. Each energy had a search for lower electronic states. rev-vdW-DF2's also tested for a magnet, and the other methods have spin only where it found one. Wavenumbers are with the slab held still, so by the reduced mass the stretch of a bond to one of its atoms is too low, by up to about half where that atom is much the lighter. Reactants and products are each at their lowest found, and apart, from runs that aren't among those timed here. Atoms count as bonded within 1.22 times the sum of their covalent radii plus 0.1 Å, and hollows of different stacking aren't told apart.", "search": "The learned potential PET-MAD began 18 scans and 40 guesses with the bonds half made, and refined the lowest, which it also tried at 24 other places. Another learned potential climbed from 32 copies of the lowest tops. DFT tried 4 of the lowest paths, and a lower one may exist. Moves between sites and conformers are taken to be faster than the step. One calculator jumped between all these structures, which is the likely cause of any warning on its trajectory's energy.", "known_errors": ["Against 15 barriers of small molecules on Ru, Rh, Ir and NiAl, derived from measurements (three are those of functionals that match molecular beams, one of them RPBE), the mean absolute error was 0.41 eV (46% of the mean size) in rev-vdW-DF2, 0.50 (55%) in r²SCAN+rVV10, 0.35 (39%) in optB88-vdW and 0.16 (18%) in RPBE. On average rev-vdW-DF2 put the 7 from the gas 0.56 eV (77%) too low, the 5 splittings on the surface 0.29 eV (31%) too low and the 3 recombinations 0.28 eV (22%) too high. In rev-vdW-DF2, 29 differences between them of over 0.2 eV (0.87 on average) were 58% off, and 86% had the right sign. So rev-vdW-DF2 missed our pass mark (0.2 eV and 25%, with differences under 50% off and 85% right in sign). RPBE met it. Trends between faces are barely tested. No measured case had a halogen, a precursor or a large ligand, or was on Mo or a silicide.", "In all 26 whole reactions that were checked against tabulated enthalpies (of metal halides, carbonyls and RuO₄), all four methods put the way from the gaseous precursor to the film too far uphill, by a mean 1.6 to 1.9 eV a molecule (47% to 57% of the mean size). Their spread doesn't show this error, and how it's shared among the steps is unknown.", "A random 162 steps were searched again on PET-MAD alone, about three times as hard and from another seed. In rev-vdW-DF2 its top was over 0.1 eV lower (about 14% of a typical barrier) in 24, and that much higher in 11. Only 10 of the lower ones were converged saddles that lead to the products, and those were at most 0.5 eV lower.", "As a test of the program alone, VASP made r²SCAN+rVV10 single points on the same structures for 1099 steps of smaller fragments without spin. Its barriers differed from our DFT code's by a mean 0.004 eV (0.6% of their mean size), and by at most 0.03."], "outcome": "The top is a saddle that was converged on DFT's forces, with a negative curvature along its mode. DFT relaxations from its two sides gave the structures before and after it. Those could stop at 0.05 eV/Å, so either may be a shelf and no true minimum.", "top_above_the_reactants_eV": {"rev-vdW-DF2": 1.08, "r²SCAN+rVV10": 1.14, "optB88-vdW": 1.01, "RPBE": 0.9, "range": "0.24 eV, 23% of their mean size (0.13 eV without RPBE)"}, "reaction_energy_eV": {"rev-vdW-DF2": 0.78, "r²SCAN+rVV10": 0.97, "optB88-vdW": 0.7, "RPBE": 0.7, "range": "0.27 eV, 34% of their mean size (0.27 eV without RPBE)", "signs": "agree"}, "rates": {"about": "By transition-state theory, at kT/h over the highest in free energy of the top and the two sides, with no tunnelling, diffusion or count of equivalent paths. Where two fragments meet, a constant is per site, and is to be multiplied by both coverages. The adsorbate's atoms vibrate harmonically on a rigid slab, with imaginary modes and those under 50 cm⁻¹ raised to that, which understates the entropy of what is loosely bound.", "°C": [200, 300, 400], "forward": {"rev-vdW-DF2_zero_point_change_to_the_top_eV": -0.01, "rev-vdW-DF2_prefactor_over_the_top_at_300_°C_per_s": "7.7e+12", "log10_rate_constant_per_s": {"rev-vdW-DF2": [1.4, 3.5, 4.9], "r²SCAN+rVV10": [0.8, 2.9, 4.4], "optB88-vdW": [2.1, 4.0, 5.4], "RPBE": [3.3, 5.0, 6.2], "range": [2.5, 2.1, 1.8], "range_without_RPBE": [1.3, 1.1, 1.0]}}, "backward": {"rev-vdW-DF2_zero_point_change_to_the_top_eV": -0.03, "rev-vdW-DF2_prefactor_over_the_top_at_300_°C_per_s": "6.9e+12", "log10_rate_constant_per_s": {"rev-vdW-DF2": [9.9, 10.4, 10.8], "r²SCAN+rVV10": [11.2, 11.6, 11.8], "optB88-vdW": [9.8, 10.3, 10.7], "RPBE": [11.0, 11.3, 11.6], "range": [1.4, 1.3, 1.1], "range_without_RPBE": [1.4, 1.3, 1.1]}}}, "in_rev-vdW-DF2": {"apart": {"Ta(CH2)(CH3)*": "Ta to 4 Al and 1 Ta; C to 1 Al (×2)", "Ta(CH3)*": "Ta to 5 Al and 1 Ta", "CH2*": "C to 2 Al"}, "along_the_path": {"before": {"eV_against_the_top_on_the_structures_mesh": -0.73, "parting_Ta1–C2_Å": 2.01, "bonded": "Ta to 5 Al; C to 1 Al"}, "top": {"eV_against_the_top_on_the_structures_mesh": 0.0, "parting_Ta1–C2_Å": 3.08, "bonded": "Ta to 5 Al; C to 2 Al"}, "after": {"eV_against_the_top_on_the_structures_mesh": -0.03, "parting_Ta1–C2_Å": 3.65, "bonded": "Ta to 5 Al; C to 2 Al"}}, "at_the_top": {"bonds_to_the_slab_Å": {"Ta1–Al(s)": [2.64, 2.71, 2.72, 2.78, 2.81], "C2–Al(s)": [2.02, 2.05]}, "own_bonds_Å": {"C2–H3": 1.1, "C2–H4": 1.1, "Ta1–C5": 2.14, "C5–H6": 1.11, "C5–H7": 1.1, "C5–H8": 1.11}, "bader_charge_e": -1.93, "bader_charges_e": {"Ta1": -0.13, "C2": -1.35, "H3": 0.0, "H4": 0.01, "C5": -0.5, "H6": 0.01, "H7": 0.02, "H8": 0.01}, "work_function_eV": {"clean": 4.01, "with_it": 4.18}, "largest_move_of_a_slab_atom_Å": 0.28, "wavenumbers_cm-1": "46 64 94 116 125 130 140 337 348 403 464 513 543 692 736 1099 1289 1338 1353 2881 2909 2944 2983 2999", "structure_Å": "Ta1 0.00 0.00 1.31; C2 -2.53 -1.73 1.60; H3 -2.73 -0.70 1.96; H4 -2.42 -2.42 2.45; C5 0.13 -0.16 3.44; H6 -0.52 0.62 3.88; H7 -0.15 -1.13 3.87; H8 1.17 0.07 3.72; Al(s) 0.05 0.06 -1.33; Al(s) -1.23 -2.08 0.09; Al(s) 1.36 2.16 0.13; Al(s) 1.41 -2.01 0.14; Al(s) -1.29 2.15 0.11; Al(s) -4.00 -2.05 0.21"}}, "doubts": ["Some of these results are doubtful; see the notes after them."], "notes_on_the_results": {"doubts": ["On a rigid slab the saddle has no imaginary mode, so its lowest one is left out of the rates."]}, "run_times": ["a search for a fragment's poses with the learned potential PET-MAD (92 atoms): 516 s on 16 vCPUs (AMD EPYC).", "a search for a step's saddles with the learned potential PET-MAD (92 atoms): 1,154 s on 16 vCPUs (AMD EPYC).", "rev-vdW-DF2 search for a saddle and its ends in our DFT code, with the learned potential PET-MAD choosing the steps, 2 runs (92 atoms): 812 to 2,643 s each on 16 vCPUs (AMD EPYC, Intel Xeon).", "rev-vdW-DF2 relaxation of a slab in our DFT code (84 atoms): 35 s on 16 vCPUs (AMD EPYC).", "rev-vdW-DF2 single point on a slab in our DFT code, with a search for lower electronic states, 3 runs (84 to 92 atoms): 18 to 269 s each on 16 vCPUs (AMD EPYC).", "r²SCAN+rVV10 single point on a slab in our DFT code, with a search for lower electronic states, 2 runs (84 to 92 atoms): 126 to 270 s each on 16 vCPUs (AMD EPYC).", "optB88-vdW single point on a slab in our DFT code, with a search for lower electronic states, 2 runs (84 to 92 atoms): 29 to 69 s each on 16 vCPUs (AMD EPYC, Intel Xeon).", "RPBE single point on a slab in our DFT code, with a search for lower electronic states, 2 runs (84 to 92 atoms): 28 to 40 s each on 16 vCPUs (AMD EPYC).", "searches for saddles and their ends with a learned potential, and not DFT (92 atoms): 10 s on one shared H100.", "rev-vdW-DF2 force constants of an adsorbate by finite differences in our DFT code, 2 runs (92 atoms): 345 to 569 s each on 16 vCPUs (AMD EPYC)."]}